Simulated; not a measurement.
{"formula": "Hf2MoFe3", "space_group": "R-3m", "property": "relaxed structure and formation energy", "method": {"name": "r²SCAN", "program": "dft", "known_error": "On magnetic metals in our tests, it missed measured formation enthalpies by 0.08 eV per atom and volumes by 2% on average. Its competing phases and elements may have used any of our builds. Put on one zero, their energies agreed within 0.13 meV per atom in nine of ten, but about one magnetic run in fifty ended in another state."}, "notes": ["A learned potential took the relaxation's first steps, and DFT finished it. No distortion of lower symmetry was looked for, except any that an order of spins or orbitals brings, so the crystal may be unstable against one.", "The values with spin–orbit coupling rest on a further run, with no atom moved and the spins started along c. All the others leave it out.", "The hull is built from a list of measured and predicted phases of these elements, in the same method. Most of those were relaxed by a learned potential and then loosely by DFT, which in a few left the potential's cell as it was.", "In our tests the cohesive energies of 22 transition metals missed by 0.4 eV per atom on average, and a compound carries its elements' errors in proportion.", "The states at the Fermi level are averaged over about 0.1 eV.", "The formation energy is relative to hcp Hf, bcc Mo and ferromagnetic bcc Fe.", "Our list of phases has no other structure of this formula, so none was compared.", "r²SCAN puts the magnetic metals Cr, Fe and Co too low in energy beside many of their compounds, so one that has been made can seem unstable, most of all where that element is among its competing phases. In our tests, the formation energies of CoSb, Co₂P, Zr₂Co, HfCo₂, FeGe, FeSi and Cr₃Si lay about 0.1 to 0.2 eV per atom above measured ones, but those of Pt's alloys with Cr or Fe (CrPt₃, FePt, FePt₃ and Fe₃Pt) lay about as far below.", "r²SCAN can give a metal moments that are too large, or that the real one lacks, and can choose the wrong order."], "values": {"formation_energy_eV_per_atom": -0.146, "energy_above_hull_meV_per_atom": 87, "cohesive_energy_eV_per_atom": 5.54, "band_gap_eV": 0.0, "states_at_fermi_level_per_eV_per_atom": 0.67, "unenhanced_sommerfeld_coefficient_mJ_per_K2_per_mol_of_atoms": 1.59, "density_g_per_cm3": 11.21, "volume_Å3_per_atom": 15.31, "magnetic_order": "antiferromagnetic", "kind_of_order_is_decided_in_this_method": true, "net_moment_μB_per_formula_unit": 0.0, "formation_energy_with_spin_orbit_eV_per_atom": -0.15, "band_gap_with_spin_orbit_eV": 0.0, "states_at_fermi_level_with_spin_orbit_per_eV_per_atom": 0.69, "dimensions_of_bonding": 3, "is_polar": false, "nearest_neighbours_Å": {"Fe–Fe": 2.52, "Mo–Fe": 2.54, "Hf–Fe": 2.96}, "neighbours": {"Hf": "9 Fe (6 at 2.96 and 3 at 2.99 Å), 3 Mo at 2.96 Å and 4 Hf at 3.10 Å", "Mo": "6 Fe at 2.54 Å and 6 Hf at 2.96 Å [icosahedron]", "Fe": "4 Fe at 2.52 Å, 2 Mo at 2.54 Å and 6 Hf (4 at 2.96 and 2 at 2.99 Å) [icosahedron]"}, "lowest_mixture_of_other_formulas": [{"formula": "HfFe2", "space_group": "Fd-3m", "share_of_atoms": 0.75, "formation_energy_eV_per_atom": -0.256, "structure_is_from": "the Materials Project"}, {"formula": "HfMo2", "space_group": "Fd-3m", "share_of_atoms": 0.25, "formation_energy_eV_per_atom": -0.166, "structure_is_from": "the Materials Project"}], "energy_above_that_mixture_meV_per_atom": 87}, "structure": {"cell": {"a": 5.05, "c": 12.481}, "sites": [["Hf", "6c", 0, 0, 0.376], ["Mo", "3a", 0, 0, 0], ["Fe", "9d", 0.5, 0, 0.5]], "relaxed_in": "r²SCAN", "before_relaxation": {"source": "a calculated one from the Alexandria database", "space_group": "R-3m", "cell": {"a": 5.098, "c": 11.885}, "sites": [["Hf", "6c", 0, 0, 0.3739], ["Mo", "3a", 0, 0, 0], ["Fe", "9d", 0.5, 0, 0.5]]}}, "run_times": {"relaxation_and_ground_state": ["The learned potential PET-OMat, first guess at the structure, which DFT may not use (6 atoms): 13 s on 4 vCPUs (AMD EPYC).", "r²SCAN single point, 2 runs (6 atoms, spin-polarised): 25 s (5×5×5 k-mesh) and 27 s (8×8×8 k-mesh, light settings) on 4 vCPUs.", "r²SCAN relaxation, 4 runs (spin-polarised): from 7 s (6 atoms, 432 k-points, 2 steps) to 63 s (6 atoms, 432 k-points, 10 steps) on 16 vCPUs, summing to 1.9 min.", "r²SCAN single point, 5 runs: from 7 s (6 atoms, 8×8×8 k-mesh, light settings) to 60 s (6 atoms, 8×8×8 k-mesh, spin-polarised, light settings) on 4 vCPUs, summing to 2.5 min.", "r²SCAN single point, 7 runs (spin-polarised): from 12 s (12 atoms, 256 k-points, light settings) to 37 s (12 atoms, 500 k-points) on 16 vCPUs, summing to 2.7 min.", "r²SCAN single point with band energies (12 atoms, 500 k-points, bands at 150 k-points, spin-polarised): 39 s on 16 vCPUs (AMD EPYC).", "r²SCAN single point with density of states (12 atoms, 108 k-points, 864-point k-mesh for the density of states, spin-polarised): 17 s on 16 vCPUs (AMD EPYC).", "r²SCAN+SOC single point with density of states (12 atoms, 108 k-points, 864-point k-mesh for the density of states): 51 s on 16 vCPUs (AMD EPYC).", "Together these used 1.9 vCPU-hours."]}}